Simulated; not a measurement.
{"formula": "SrAgScSe2S", "space_group": "Cmcm", "property": "effective masses", "method": {"name": "r²SCAN without spin–orbit coupling or phonons, as the bare bands' conductivity masses, averaged over each edge's carriers at 300 K", "program": "The DFT code and BoltzTraP2 26.3.1", "known_error": "In our tests against HSE06 with spin–orbit coupling, r²SCAN's mean masses were 8% off for the electrons of 12 semiconductors and 13% off for the holes of nine, which were mostly too light."}, "notes": ["A carrier's mass is the harmonic mean over directions.", "The distance to the next band is the least at one k-point, among the states within 0.1 eV of the edge.", "Coordinates of k are in the reciprocal axes of the conventional cell.", "The remaining notes are on the crystal's structure and ground state.", "r²SCAN puts Cu's and Ag's filled d levels too high, so such a compound's gap is typically 0.6 to 1.1 eV too narrow, and can close."], "values": {"electron_mass_mₑ": 0.88, "electron_masses_by_direction_mₑ": {"along a": 0.48, "along b": 1.3, "along c": 1.8}, "electron_density_of_states_mass_mₑ": 0.94, "effective_density_of_conduction_states_at_300_K_per_cm3": 2.3e+19, "conduction_bottom_at": "zone-boundary point k = (0, 1, 0)", "distance_to_the_next_conduction_band_eV": 0.06, "hole_mass_mₑ": 0.61, "hole_masses_by_direction_mₑ": {"along a": 0.31, "along b": 1.1, "along c": 1.3}, "hole_density_of_states_mass_mₑ": 0.7, "effective_density_of_valence_states_at_300_K_per_cm3": 1.5e+19, "valence_top_at": "Γ", "distance_to_the_next_valence_band_eV": 0.09}, "structure": {"cell": {"a": 4.052, "b": 13.466, "c": 10.151}, "sites": [["Ag", "4c", 0, 0.4721, 0.25], ["Sr", "4c", 0, 0.744, 0.25], ["Sc", "4a", 0, 0, 0], ["Se", "8f", 0, 0.3619, 0.0443], ["S", "4c", 0, 0.0802, 0.25]], "relaxed_in": "r²SCAN", "starting_structure": "a calculated one from the Open Quantum Materials Database"}, "ground_state": {"method": "r²SCAN", "program": "dft", "energy_above_hull_meV_per_atom": 68, "magnetic_order": "none"}, "run_times": {"this_property": ["r²SCAN single point with band energies (12 atoms, 48 k-points, bands at 48 k-points): 19 s on 4 vCPUs (AMD EPYC).", "r²SCAN single point with band energies, 5 runs (12 atoms, 48 k-points): from 11 s (bands at 155 k-points) to 17 s (bands at 250 k-points) on 16 vCPUs (AMD EPYC), summing to 73 s.", "BoltzTraP2, band interpolation and Boltzmann transport (12 atoms, 6 bands, 590 irreducible k-points): 20 s on 4 vCPUs (AMD EPYC).", "Together these used 22 vCPU-minutes."]}}